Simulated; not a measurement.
{"formula": "Cs2Ga2As2O", "space_group": "C2/m", "property": "relaxed structure and formation energy", "method": {"name": "r²SCAN+rVV10", "program": "dft"}, "notes": ["A learned potential took the relaxation's first steps, and DFT finished it. No distortion of lower symmetry was looked for, except any that an order of spins or orbitals brings, so the crystal may be unstable against one.", "The hull is built from a list of measured and predicted phases of these elements, in the same method. Most of those were relaxed by a learned potential and then loosely by DFT, which in a few left the potential's cell as it was.", "The formation energy is relative to bcc Cs, α-Ga, grey As and O₂ molecules.", "Our list of phases has no other structure of this formula, so none was compared.", "The gap in r²SCAN+rVV10 is typically 20 to 30% too narrow, by our tests."], "values": {"formation_energy_eV_per_atom": -1.017, "energy_above_hull_meV_per_atom": 5, "cohesive_energy_eV_per_atom": 3.39, "band_gap_eV": 1.33, "gap_is_direct": false, "least_direct_gap_eV": 1.44, "density_g_per_cm3": 5.22, "volume_Å3_per_atom": 25.97, "magnetic_order": "none", "dimensions_of_bonding": 3, "is_polar": false, "nearest_neighbours_Å": {"Ga–O": 1.87, "Ga–As": 2.51, "Cs–O": 3.21}, "neighbours": {"Cs": "2 O at 3.21 Å, 5 As (1 at 3.42, 2 at 3.58 and 2 at 3.87 Å) and 4 Ga (2 at 3.64 and 2 at 3.79 Å) [1 more As at 4.45 Å]", "Ga": "1 O at 1.87 Å and 3 As (2 at 2.51 and 1 at 2.55 Å) [GaOAs₃ tetrahedron, angles 99 to 118°]", "As": "3 Ga (2 at 2.51 and 1 at 2.55 Å) and 5 Cs (1 at 3.42, 2 at 3.58 and 2 at 3.87 Å)", "O": "2 Ga at 1.87 Å (180° apart) and 4 Cs at 3.21 Å"}, "shortest_distances_of_other_pairs_Å": {"Ga–Ga": 3.3, "Cs–Cs": 3.9}, "lowest_mixture_of_other_formulas": [{"formula": "Cs3Ga3As4", "space_group": "Pnna", "share_of_atoms": 0.714, "formation_energy_eV_per_atom": -0.61, "structure_is_by_analogy": true}, {"formula": "CsGaO2", "space_group": "Pbca", "share_of_atoms": 0.286, "formation_energy_eV_per_atom": -2.051, "structure_is_from": "the Materials Project"}], "energy_above_that_mixture_meV_per_atom": 5}, "structure": {"cell": {"a": 12.29, "b": 4.085, "c": 8.435, "beta": 120.85}, "sites": [["Cs", "4i", 0.4369, 0, 0.6701], ["Ga", "4i", 0.1676, 0, 0.0522], ["As", "4i", 0.2063, 0, 0.7826], ["O", "2a", 0, 0, 0]], "relaxed_in": "r²SCAN+rVV10", "before_relaxation": {"source": "a calculated one from the Alexandria database", "space_group": "C2/m", "cell": {"a": 12.467, "b": 4.169, "c": 8.66, "beta": 120.09}, "sites": [["Cs", "4i", 0.44, 0, 0.6769], ["Ga", "4i", 0.1675, 0, 0.0511], ["As", "4i", 0.2078, 0, 0.7853], ["O", "2a", 0, 0, 0]]}}, "notes_on_the_results": {"notes": ["Through its 3 As and 1 O, Ga shares edges with 2 Ga, and corners with 3 Ga (Ga–O/As–Ga 109 to 180°). That count leaves out Cs.", "The strongest bonds, judged by their lengths, form a three-dimensional network, which would be layers without the Cs–As bonds of 3.87 Å or more.", "The relaxed crystal is itself among the listed phases, one from Alexandria.", "No moments survive from a start with parallel spins.", "The band gap is indirect, from Γ to a point near k = (0.95, 0, −0.32). The least direct gap lies at the zone-boundary point k = (1, 0, −0.5). Here k is in the reciprocal axes of the conventional cell."], "on_the_method": {"known_error": "On compounds with a large volume per atom in our tests, it missed measured formation enthalpies by 0.06 eV per atom and volumes by 1.7% on average. Its competing phases and elements may have used any of our builds. Put on one zero, their energies agreed within 0.13 meV per atom in nine of ten, but about one magnetic run in fifty ended in another state."}}, "run_times": {"relaxation_and_ground_state": ["The learned potential PET-MAD, first guess at the structure, which DFT may not use (7 atoms): 11 s on 4 vCPUs (AMD EPYC).", "r²SCAN+rVV10 single point, 2 runs (7 atoms): 7 s (60 k-points, spin-polarised) and 16 s (200 k-points) on 4 vCPUs.", "r²SCAN+rVV10 relaxation (7 atoms, 60 k-points, 6 steps): 22 s on 4 vCPUs (Intel Xeon Platinum 8175M).", "r²SCAN+rVV10 single point with band energies, 3 runs (7 atoms, 60 k-points): from 6 s (bands at 36 k-points) to 9 s (bands at 106 k-points) on 4 vCPUs, summing to 22 s.", "Together these used 5.2 vCPU-minutes."]}}